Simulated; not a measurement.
{"formula": "Mg3Al7Si4O22", "space_group": "Amm2", "property": "orbital make-up of the electronic states", "method": {"name": "r²SCAN, with Löwdin's projections of the states", "program": "our DFT code", "known_error": "In our tests on 61 crystals, our DFT code and VASP agreed within 0.05 eV on a centre and 1 point on a share nine times in ten, but another choice of orbitals often changes a share by 10 to 60% of itself, and typically moves a centre by 0.1 eV, or by 0.3 for an early metal's d and 0.7 for a metal's p."}, "notes": ["Our DFT code projects the states on free atoms' orbitals, made orthogonal by Löwdin's method, and our own script averages over energy, so counts and shares are approximate.", "A shell's centre is the mean energy of the middle 80% of its filled states, over all its element's atoms, and its marks are the means around their 10% and 90% points. Its count includes its share of the bonds, so a formally empty shell has one too.", "What a shell has below the lowest energy that is counted, as in the 2s bands of N, O and F, is left out, so its count can be short.", "Energies are from the valence-band top, and states are counted down to −12 eV. A shell may have gaps between its marks, so its centre is a mean and needn't be a level. Weight in a distant band can pull a mark far out, and the centre too.", "The shares of the highest filled and the lowest empty state are means over any states that are degenerate with them. Those within 0.3 eV can differ, since a flatter band nearby can outweigh that state.", "The rest of the states lies in shells that aren't named, such as most elements' outer s, or in no orbital, as between the atoms. Most metals' empty p shells aren't projected on, so their neighbours' counts and shares take in part of that weight.", "The remaining notes are on the crystal's structure and ground state.", "Where the moments lie on non-metals, the gap in r²SCAN can be far narrower than a hybrid functional's.", "r²SCAN can choose the wrong magnetic order, or give one to a crystal that really has none."], "caution": "The crystal's structure or ground state is in some doubt; see the notes after the results.", "values": {"filled_shells": {"Al 3p": {"electrons_per_atom": 0.7, "centre_eV": -5.14, "lower_mark_eV": -7.2, "upper_mark_eV": -2.9}, "Si 3p": {"electrons_per_atom": 0.9, "centre_eV": -5.74, "lower_mark_eV": -7.8, "upper_mark_eV": -3.2}, "O 2p": {"electrons_per_atom": 5.2, "centre_eV": -3.87, "lower_mark_eV": -7.1, "upper_mark_eV": -1.7}}, "shares_within_0.3_eV_of_the_valence_band_top_percent": {"O 2p": 97, "the rest": 2}, "shares_within_0.3_eV_of_the_conduction_band_bottom_percent": {"O 2p": 95, "Al 3p": 1, "the rest": 4}, "shares_of_the_highest_filled_state_percent": {"O 2p": 97, "Al 3p": 1, "the rest": 2}, "shares_of_the_lowest_empty_state_percent": {"O 2p": 94, "Al 3p": 1, "the rest": 5}, "other_spins_edge_below_the_valence_band_top_eV": 0.6, "other_spins_edge_above_the_conduction_band_bottom_eV": 3.2, "top_and_bottom_have_opposite_spins": false}, "structure": {"cell": {"a": 6.723, "b": 16.095, "c": 13.717}, "sites": [["Mg", "2a", 0, 0, 0], ["Mg", "2b", 0.5, 0, 0.295], ["Mg", "4d", 0, 0.121, 0.5083], ["Mg", "4e", 0.5, 0.1188, 0.7777], ["Al", "4d", 0, 0.1847, 0.3127], ["Al", "4d", 0, 0.1863, 0.0055], ["Al", "4e", 0.5, 0.187, 0.2844], ["Al", "8f", 0.2484, 0.2126, 0.6485], ["Al", "8f", 0.2498, 0.0963, 0.1477], ["Si", "2a", 0, 0, 0.3051], ["Si", "2b", 0.5, 0, 0.9898], ["Si", "4d", 0, 0.0973, 0.795], ["Si", "4e", 0.5, 0.0986, 0.4989], ["Si", "4e", 0.5, 0.1798, 0.9757], ["O", "2a", 0, 0, 0.5516], ["O", "2a", 0, 0, 0.7689], ["O", "2b", 0.5, 0, 0.5204], ["O", "2b", 0.5, 0, 0.7393], ["O", "4c", 0.1973, 0, 0.2336], ["O", "4c", 0.3001, 0, 0.0566], ["O", "4d", 0, 0.0836, 0.3662], ["O", "4d", 0, 0.0985, 0.1002], ["O", "4d", 0, 0.0998, 0.9148], ["O", "4d", 0, 0.2293, 0.604], ["O", "4d", 0, 0.2355, 0.4192], ["O", "4e", 0.5, 0.084, 0.9252], ["O", "4e", 0.5, 0.0952, 0.1909], ["O", "4e", 0.5, 0.1033, 0.3783], ["O", "4e", 0.5, 0.2251, 0.6901], ["O", "4e", 0.5, 0.2331, 0.8793], ["O", "8f", 0.1982, 0.1406, 0.7501], ["O", "8f", 0.2166, 0.1844, 0.2386], ["O", "8f", 0.2999, 0.1803, 0.0449], ["O", "8f", 0.3019, 0.1414, 0.5455]], "relaxed_in": "r²SCAN", "starting_structure": "a calculated one from the Alexandria database"}, "ground_state": {"method": "r²SCAN", "program": "our DFT code", "energy_above_hull_meV_per_atom": 52, "magnetic_order": "ferromagnetic", "kind_of_order_is_decided_in_this_method": false}, "notes_on_the_results": {"notes": ["The remaining notes are on the crystal's structure and ground state.", "The magnetic order is undecided, since the lowest states are too close to rank with confidence.", "The gap depends on the order: in r²SCAN and on the same k-points, another state, with opposed spins and no net moment, has a gap that is 0.06 eV wider."]}, "run_times": {"this_property": ["Our DFT code, r²SCAN single point with density of states (72 atoms, 36 k-points, 324-point k-mesh for the density of states, spin-polarised): 11 min on 16 vCPUs (AMD EPYC)."]}}